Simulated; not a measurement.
{"formula": "AgRhIrO6", "space_group": "P-31c", "property": "Bader charges", "method": {"name": "r²SCAN, with Bader's analysis of the density", "program": "our DFT code", "known_error": "In our tests on over 100 crystals, our DFT code's and VASP's mean charges of an element differed by 0.01 e in the median, and by about 0.3 e at most, in perchlorates, where our DFT code's match a calculation with all the electrons."}, "notes": ["A Bader charge is not an oxidation state: in a salt it's usually smaller, and in an alloy it also counts how the atoms share the space.", "Our own script averages the atoms' charges, and gives any maximum of the density on a bond between two like atoms of a non-metal or metalloid to those atoms.", "Electrons between the atoms, as in an electride, count as an atom's unless the density has a maximum there.", "The values leave out spin–orbit coupling.", "The remaining notes are on the crystal's structure and ground state.", "Without a U, r²SCAN can turn an insulating oxide or halide with moments into a metal.", "The magnetic orders were compared without spin–orbit coupling, which is strong on Rh and Ir, and can change which is lowest.", "r²SCAN can give a metal moments that are too large, or that the real one lacks, and can choose the wrong order."], "caution": "The crystal's structure or ground state is in some doubt; see the notes after the results.", "values": {"mean_charges_e": {"Ag": 1.07, "Rh": 1.71, "Ir": 2.19, "O": -0.83}, "mean_basin_volumes_Å3": {"Ag": 15.4, "Rh": 10.6, "Ir": 10.9, "O": 11.5}}, "structure": {"cell": {"a": 5.181, "c": 9.126}, "sites": [["Ag", "2b", 0, 0, 0], ["Rh", "2c", "1/3", "2/3", 0.25], ["Ir", "2d", "2/3", "1/3", 0.25], ["O", "12i", 0.005, 0.375, 0.635]], "relaxed_in": "r²SCAN", "starting_structure": "a calculated one from the Alexandria database"}, "ground_state": {"method": "r²SCAN", "program": "our DFT code", "energy_above_hull_meV_per_atom": 83, "magnetic_order": "antiferromagnetic"}, "notes_on_the_results": {"notes": ["The remaining notes are on the crystal's structure and ground state.", "In its magnetic order, a distortion strains the crystal by up to 1.2% and shifts atoms by up to 0.04 Å, which is averaged out in the structure that is given."]}, "run_times": {"this_property": ["Our DFT code, r²SCAN single point with Bader charges (36 atoms, 300 k-points, spin-polarised): 2.1 min on 16 vCPUs (AMD EPYC)."]}}